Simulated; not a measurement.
{"formula": "ScGe2", "space_group": "Cmcm", "property": "dilute substitutional solute", "of": {"solute": "As"}, "method": {"name": "r²SCAN supercell, relaxed in a fixed cell and corrected for its strain", "program": "dft", "known_error": "In pure non-magnetic metals, plain r²SCAN missed 22 measured heats of solution by 0.13 eV on average and up to 0.5, 32 changes of volume by 0.6 Å³ and up to 3.8, with transition metals' the worst, and 18 bindings with a vacancy by 0.07 eV and up to 0.2, and all three heats at saturation were 0.3 to 0.7 eV too high; no compound was checked."}, "notes": ["One atom of As took the place of one of Ge or Sc in a supercell of 54 atoms that repeats every 9.5 Å, and the atoms were relaxed in the fixed cell. Each of three unlike sites was calculated.", "An element's sites are numbered in the order in which the structure lists them."], "values": {"replaces": "Ge", "site": ["Ge", "4c", 0, 0.4444, 0.25], "heat_of_solution_from_its_element_eV": -0.62, "chemical_potential_of_the_replaced_atom_for_that_heat_from_its_element_eV": 0.0, "heat_of_solution_at_saturation_eV": 0.77, "change_of_volume_Å3_per_solute_atom": -1.0}, "structure": {"cell": {"a": 3.862, "b": 15.099, "c": 3.786}, "sites": [["Sc", "4c", 0, 0.103, 0.25], ["Ge", "4c", 0, 0.4444, 0.25], ["Ge", "4c", 0, 0.7482, 0.25]], "relaxed_in": "r²SCAN", "starting_structure": "a calculated one from the Materials Project"}, "ground_state": {"method": "r²SCAN", "program": "dft", "energy_above_hull_meV_per_atom": 21, "magnetic_order": "none"}, "notes_on_the_results": {"notes": ["Its heat of solution on Ge1 is −0.62 eV, counted from black As (space group Cmce, not its usual form), so dissolving it gives off heat. By these energies the host lies above a mixture of other phases, and so can't grow in equilibrium. The conditions that those would set stand in for its growth, with a chemical potential, counted from the element at 0 K, of 0.00 eV for Ge. The heat would be −0.59 eV on Ge2 and 2.12 eV on Sc. At saturation the heat on Ge1 is 0.77 eV, with chemical potentials, counted from the elements at 0 K, of −1.40 eV for As and 0.00 eV for Ge, in equilibrium with solid ScGe from the Materials Project and solid ScAs from the Materials Project. The higher the heat at saturation, the less dissolves. The host lies 21 meV per atom above its competing phases of other formulas, and is taken as level with them for the chemical potentials, which is a convention: setting them by the host and some of those phases could move a heat by many times that much.", "With the As on Ge1, relaxing moves the nearest atoms: 2 Ge by 0.12 Å outwards; 4 Sc by 0.04 Å inwards. The As ends 0.08 Å off the site, and as nearest neighbours has 2 Ge at 2.60 Å and 6 Sc at 2.78 to 3.02 Å. By the cell's stress and the host's bulk modulus, each atom of As would shrink the crystal by 1.0 Å³, or 5% of a mean atom's volume. This state has no moments, and no run started with one on the solute.", "On Ge2 the As would change the volume by +0.6 Å³, and has 4 Ge at 2.74 Å and 4 Sc at 2.89 Å. On Sc it would change the volume by +10.9 Å³, ends 0.80 Å off the site, and has 8 Ge at 2.60 to 3.08 Å.", "No site between the atoms was calculated. Each cell was relaxed again after the As had been pushed 0.3 Å off its place, so that no symmetry could hold it. That gained no more than 0.02 eV. A lower form may still have been missed. Zero-point motion and the entropy of vibrations are left out.", "The remaining notes are on the crystal's structure and ground state.", "An estimate puts this formula's other structure higher. It rests on a stored DFT result in the DFT code's r²SCAN."]}, "run_times": {"this_property": ["Choice of a supercell: 2 s on 16 vCPUs (AMD EPYC).", "r²SCAN single point (6 atoms, 1,296 k-points): 15 s on 4 vCPUs (AMD EPYC).", "r²SCAN single point, 2 runs (6 atoms, 1,296 k-points): 17 to 18 s each on 4 vCPUs (AMD EPYC).", "r²SCAN single point, 6 runs (54 atoms): from 35 s (16 k-points, spin-polarised) to 2.1 min (144 k-points) on 16 vCPUs (AMD EPYC), summing to 7.8 min.", "r²SCAN relaxation in a fixed cell, 9 runs (54 atoms, 16 k-points): from 21 s (5 steps) to 89 s (8 steps) on 16 vCPUs (AMD EPYC), summing to 6.6 min.", "Together these used 3.9 vCPU-hours.", "Its runs, timed or not, include those on the perfect crystal, but not any shared ones behind its elements' energies and its competing phases."]}}